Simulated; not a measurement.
{"formula": "LiMnFeO4", "space_group": "Imma", "property": "lattice thermal conductivity", "of": {"temperature_K": 300}, "method": {"name": "the phonons' Boltzmann equation with three-phonon, four-phonon and isotope scattering but none by spins, and wave-like tunnelling between branches, on forces from r²SCAN+U", "program": "The DFT code, phono3py 4.13 and FourPhonon 1.3, with our own scripts for the force constants", "known_error": "In our test of r²SCAN near 300 K on 44 crystals that are bonded in three dimensions, it lay typically 13% above single crystals' measured values and 50% above polycrystals', and one in ten was off by a factor of 2. None of those was a metal or a magnet, or held hydrogen."}, "notes": ["The conductivity is a mean over directions, for the perfect lattice as it is at 0 K, whether or not that survives to this temperature.", "The force constants were fitted to the forces in 100 randomly displaced supercells, with Born charges found by perturbation theory with PBEsol+U, on the crystal as relaxed in that, with a U of 3.5 eV on Fe and 3.9 eV on Mn.", "The forces are those of the ferrimagnetic state that was calculated, at 0 K. Heat that the spins carry is left out, and so is their scattering of phonons. That scattering would lower the lattice's part, above all where the spins are disordered. In our test at 300 K, MnF₂, MnO and MnTe, and NiO and Fe₂O₃ with a U, came out at 0.7 to 1.4 times their measured conductivities, but Cr₂O₃ at 3.4 times.", "The strongest bonds set the cubic forces' share, which says little of a loosely held atom.", "The carriers' medians are weighted by the heat that each mode carries, and that of the free path needn't be the product of the other two. These medians follow whichever modes still carry the heat, so more scattering can raise them.", "Branches are counted from the lowest at each wavevector.", "The phonons' mesh has 630 wavevectors, and a listed mode's share of the heat is that of all its equivalent wavevectors together. The modes nearest Γ also stand for the longer waves that the mesh misses, so their shares, and those of the lowest frequencies, depend on the mesh.", "Tunnelling between branches is in the conductivity, and is left out of the shares of the heat and of the medians.", "The crystal is taken as perfectly ordered, and any mixing of its elements on one kind of site, as in a solid solution, would usually lower the conductivity, and greatly if their masses differ widely.", "An element's sites are numbered in the order in which the structure lists them.", "The heat capacity and the diffusivity too are the vibrations' alone.", "Wavevectors q are in the reciprocal axes of the conventional cell.", "The remaining notes are on the crystal's structure and ground state.", "In our tests on oxides, the gap in r²SCAN with a U missed measured ones by 0.5 eV on average, and was about as often too wide as too narrow.", "r²SCAN+U can choose the wrong magnetic order, or give one to a crystal that really has none."], "values": {"conductivity_W_per_m_K": 20, "conductivity_by_axis_W_per_m_K": {"a": 22, "b": 18, "c": 19}, "isotopically_pure_conductivity_W_per_m_K": 20, "conductivity_in_100_nm_grains_W_per_m_K": 9.8, "conductivity_by_axis_within_one_100_nm_grain_W_per_m_K": {"a": 11, "b": 9.2, "c": 8.9}, "frequency_below_which_heat_is_carried_in_100_nm_grains_cm-1": {"50%": 109, "90%": 266}, "percent_of_heat_by_the_lowest_three_branches_in_100_nm_grains": 74, "lattice_thermal_diffusivity_mm2_per_s": 6.6, "isochoric_heat_capacity_MJ_per_m3_K": 2.98, "heat_carriers": {"median_free_path_nm": 100, "median_speed_km_per_s": 3.9, "median_lifetime_ps": 23, "percent_of_heat_capacity_that_carries_half_the_heat": 0.69}, "frequency_below_which_heat_is_carried_cm-1": {"50%": 76, "90%": 173}, "percent_of_heat_by_frequency_cm-1": {"0 to 50": 26, "50 to 100": 39, "100 to 150": 22, "150 to 200": 6, "200 to 250": 2, "250 to 300": 1, "over 300": 5}, "percent_of_heat_by_branch": {"1": 28, "2": 36, "3": 22, "4": 3, "5": 3, "6": 1, "7 to 42": 7}, "modes_that_carry_the_most_heat": [{"branch": 2, "at": "q = (1/9, 0, 0)", "equivalent_wavevectors": 2, "frequency_cm-1": 30, "speed_km_per_s": 4.6, "lifetime_ps": 200, "percent_of_heat": 2.9}, {"branch": 2, "at": "q = (0, 0, 1/5)", "equivalent_wavevectors": 2, "frequency_cm-1": 37, "speed_km_per_s": 4.5, "lifetime_ps": 140, "percent_of_heat": 2.9}, {"branch": 3, "at": "q = (1/9, 0, 0)", "equivalent_wavevectors": 2, "frequency_cm-1": 51, "speed_km_per_s": 7.7, "lifetime_ps": 62, "percent_of_heat": 2.6}, {"branch": 3, "at": "q = (1/9, 0, 1/5)", "equivalent_wavevectors": 4, "frequency_cm-1": 78, "speed_km_per_s": 7.4, "lifetime_ps": 31, "percent_of_heat": 2.5}, {"branch": 1, "at": "q = (1/9, 0, 0)", "equivalent_wavevectors": 2, "frequency_cm-1": 22, "speed_km_per_s": 3.5, "lifetime_ps": 290, "percent_of_heat": 2.5}, {"branch": 3, "at": "q = (0, 0, 1/5)", "equivalent_wavevectors": 2, "frequency_cm-1": 56, "speed_km_per_s": 6.9, "lifetime_ps": 51, "percent_of_heat": 2.3}, {"branch": 2, "at": "q = (1/9, 1/7, 1/5)", "equivalent_wavevectors": 8, "frequency_cm-1": 60, "speed_km_per_s": 4.6, "lifetime_ps": 40, "percent_of_heat": 2.3}, {"branch": 3, "at": "q = (1/9, 1/7, 0)", "equivalent_wavevectors": 4, "frequency_cm-1": 70, "speed_km_per_s": 6.6, "lifetime_ps": 33, "percent_of_heat": 2.2}], "heat_capacity_weighted_anharmonic_linewidth_percent_of_frequency": 1.1, "cubic_forces_at_classical_thermal_displacements_percent_of_harmonic": 15, "four_phonon_percent_of_heat_carrying_phonons_scattering": 4, "tunnelling_percent_of_conductivity": 2}, "structure": {"cell": {"a": 5.757, "b": 5.905, "c": 8.33}, "sites": [["Li", "4e", 0, 0.25, 0.6148], ["Mn", "4c", 0.25, 0.25, 0.25], ["Fe", "4a", 0, 0, 0], ["O", "8h", 0, 0.0335, 0.2451], ["O", "8i", 0.2334, 0.25, 0.0223]], "relaxed_in": "r²SCAN+U (U = 1.7 eV on Mn and 2.5 eV on Fe)", "starting_structure": "a calculated one from the Materials Project"}, "ground_state": {"method": "r²SCAN+U", "program": "dft", "energy_above_hull_meV_per_atom": 19, "magnetic_order": "ferrimagnetic"}, "notes_on_the_results": {"notes": ["The conductivity would be 4% higher without four-phonon scattering, and unchanged in the relaxation-time approximation.", "Our own correction for the longest sound waves, which phono3py's mesh samples poorly, gives 15% of the conductivity.", "The grains' walls are taken to scatter every phonon. The conductivity in grains includes 0.40 W/(m K) of tunnelling, which was calculated again with the walls' scattering added to the modes' widths. The values by axis within one grain include tunnelling.", "By the fitted force constants, the lowest optical mode at Γ is 132 cm⁻¹, with 77% of its kinetic energy on Fe and 15% on Mn; and the lowest mode of the waves that double the cell, at q = (0, 1/2, 1/2), is 91 cm⁻¹, moving the atoms mostly along a, with 35% of its kinetic energy on Fe, 33% on Mn and 30% on O (16% on O1 and 14% on O2). A mode can be low because its atoms are heavy, so these shares needn't show which atom is held most loosely.", "A separate calculation of its harmonic spectrum, by frozen waves, found no imaginary mode at its own wavevectors."]}, "run_times": {"this_property": ["Drawing of randomly displaced supercells: 2 s on 4 vCPUs (AMD EPYC).", "r²SCAN+U single point, 104 runs (spin-polarised): from 9 s (56 atoms, 2×2×2 k-mesh) to 2.2 min (70 atoms, 32 k-points) on 16 vCPUs, summing to 44 min.", "PBEsol+U single point, 3 runs (14 atoms, spin-polarised): from 12 s (4×4×4 k-mesh) to 36 s (384 k-points) on 4 vCPUs (Intel Xeon), summing to 79 s.", "PBEsol+U relaxation (14 atoms, 5×5×5 k-mesh, spin-polarised, 6 steps): 8 s on 16 vCPUs (Intel Xeon).", "PBEsol+U single point with band energies (14 atoms, 300 k-points, bands at 176 k-points, spin-polarised): 43 s on 16 vCPUs (Intel Xeon).", "PBEsol+U single point with band energies, 2 runs (14 atoms, 300 k-points, spin-polarised): 30 s (bands at 9 k-points) and 30 s (bands at 10 k-points) on 4 vCPUs (Intel Xeon).", "PBEsol+U DFPT permittivity and Born charges with their ground state (14 atoms, 5×5×5 k-mesh, further k-points of its own for the field's response, spin-polarised): 42 s on 16 vCPUs (Intel Xeon).", "phono3py and FourPhonon, phonon Boltzmann transport with three-phonon scattering and randomly sampled four-phonon processes, after a fit of force constants to given forces (14 atoms, 630 three-phonon q-points): 4.1 min on 16 vCPUs (Intel Xeon).", "Together these used 13 vCPU-hours."]}}